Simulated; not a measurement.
{"property": "core-level binding energies and their shifts (XPS)", "surface": "bare W(110)", "species": "hexyne (3-hexyne), adsorbed whole. 2 of its C are each bonded to 3 W of the surface.", "structure_from": "r²SCAN+rVV10 in our DFT code relaxed it, after a search with a learned potential. It's the lowest structure found in which the adsorbate stays whole, and its reactions, which may lead lower, weren't searched for. In that functional it lies at -5.03 eV from the clean slab and the free adsorbate.", "series": ["Core levels after adsorption of hexyne on the close-packed faces of bare metals, changing the metal", "Core levels after adsorption of hexyne on the metals, nitrides and oxides that meet in selective deposition, changing the surface"], "slab": "The slab was cut from the bulk crystal, with 4 atomic layers. The lowest 2 are held at the bulk's places. Here its cell has 64 W, 6 C and 10 H in all, on 1.13 nm², which makes 0.88 of the added species per nm².", "definition": "A binding energy is the energy that takes one electron out of that atom's core shell, with the other electrons relaxed and the nuclei held, as in the main line of an X-ray photoelectron spectrum (XPS). It counts from the Fermi level. For a shift from a gas, the clean face's work function is added. A shift is this line less the other, so that a positive one is a higher binding energy. Its initial-state part is the change in the depth of the shell's Kohn–Sham level without a hole, and its final-state part is the rest, which is negative where the hole is better screened. Satellites, multiplets and vibrations are left out.", "method": "Plane-wave PAW DFT in VASP 6.6.1, in r²SCAN, RPBE and PBEsol, all on that one structure, with a cutoff of 450 eV, real-space projectors, Gaussian smearing of 0.15 eV, a Γ-centred 3×3 mesh, and the Coulomb kernel cut off across the vacuum. The PAW files are W_sv_GW, C and H. Each energy is the difference of two self-consistent total energies, with and without the hole (ΔSCF). The hole is spherical and has no spin, and the rest of the core is frozen. The runs have no spin. The electron goes to the Fermi level. Our own classical correction, for a charge and its mirror image with the calculated dipole, takes out the repulsion of the hole's periodic images. Charges are Bader's, from critic2, and count the hole's own. They're only a rough guide to a shift, since a hole makes its atom's basin swell, and the border between two atoms of one element moves easily. So a species' gain of Bader electrons overstates what the hole draws from the slab, most of all where its atom is bonded to the surface. A bond here is a distance within about 0.4 Å of the sum of two covalent radii.", "scale": "The calculation gives only differences, so each functional is made to match one measured line of each element, which no shift depends on: C 1s at 290.84 eV in CH4 gas (as given by Wang and Chong, 2025); W 4f7/2 at 31.4 eV from the Fermi level in tungsten (as given by the X-Ray Data Booklet).", "known_errors": "Our lab check was on faces of metals, clean and with atoms or small molecules. r²SCAN missed 19 measured shifts of the substrate's own top atoms by 0.07 eV on average, or 20% of their mean size (RPBE by 0.06 eV and PBEsol by 0.06 eV), and by 0.1 at most, and had the right sign in 15 of the 15 of 0.2 eV or more. It missed 34 binding energies by 0.20 eV on average, or 0.05% (RPBE by 0.26 eV and PBEsol by 0.27 eV), and by 0.7 at most. In a change of those from one species or surface to another it missed by 0.29 eV, or 23% of the changes' mean size. That met our own marks. It had no case like this one, with such a species on this sort of substrate, so these values' errors may be larger. On the molecules by which we chose the PAW files, r²SCAN's shifts differed on average from those of all-electron PySCF, whose whole core relaxes, by 0.05 eV for C (1%; 10 molecules; 0.03 eV in the final-state part alone) and 0.07 eV for W (1%; 4 molecules; 0.03 eV in the final-state part alone). In tests on Al, Cu or Ru, a line moved by 0.02 eV on average and 0.07 at most with the holes twice as far apart, at the same coverage (6 holes, in PBEsol); by 0.01 eV on average and 0.02 at most with a finer k-mesh (6 holes, in PBEsol); by 0.04 eV on average and 0.14 at most with a cutoff of 600 eV and exact projectors (6 holes, in r²SCAN). At the top of a tall species the holes' distance moved one by 0.11 eV. No thicker slab of a metal was tested. No shift of a surface species from a free molecule was checked against measurements, and such a one also has the error of the face's vacuum level. The lines are for this coverage, and include the field of the species in the other cells. In three PBEsol tests outside metals, a quarter of the coverage moved a line by 0.14 to 0.37 eV, or 14 to 27% of the species' change to the vacuum level. A line also depends on its structure: bonds 0.02 Å shorter moved one molecule's Hf 4f by 0.22 eV.", "substrate": {"about": "Its own lines are of a hole in a supercell of 64 atoms of the bulk crystal, at the slab's calculated lattice. The scales' crystals have lattices of their own, so even a pure metal's line can differ a little from the one that sets its scale.", "binding_energy_eV": {"W 4f7/2": {"r²SCAN": 31.39, "RPBE": 31.39, "PBEsol": 31.39}}, "clean_face's_work_function_eV": {"r²SCAN": 4.92, "RPBE": 4.68, "PBEsol": 4.92}, "work_function_with_the_species_in_r²SCAN_eV": 4.0}, "lines": [{"line": "C 1s", "atom": "C1", "which_is": "C in hexyne, bonded to 2 C, and to 3 W of the surface", "atoms_like_it_with_itself": 2, "bond_lengths_ang": {"C": [1.42, 1.52], "surface W": [2.14, 2.31, 2.32]}, "height_over_the_clean_face's_outermost_heavy_atom_ang": 1.5, "binding_energy_eV": {"r²SCAN": 284.04, "RPBE": 284.1, "PBEsol": 284.27}, "shifts": [{"from": "free hexyne's C bonded to 2 C", "eV": {"r²SCAN": -0.84, "RPBE": -0.92, "PBEsol": -0.74}, "initial-state_part_in_r²SCAN_eV": 2.54, "final-state_part_in_r²SCAN_eV": -3.38}], "in_r²SCAN": {"bader_charge_without_and_with_the_hole_e": [-0.62, -1.37], "species'_gain_of_bader_electrons_with_the_hole": 0.91, "correction_for_the_hole's_images_already_included_eV": 0.0}}, {"line": "C 1s", "atom": "C2", "which_is": "C in hexyne, bonded to 2 H and 2 C", "atoms_like_it_with_itself": 2, "bond_lengths_ang": {"H": [1.09, 1.12], "C": [1.52, 1.52]}, "height_over_the_clean_face's_outermost_heavy_atom_ang": 2.7, "binding_energy_eV": {"r²SCAN": 284.87, "RPBE": 284.87, "PBEsol": 284.88}, "shifts": [{"from": "free hexyne's C bonded to 2 H and 2 C", "eV": {"r²SCAN": -1.5, "RPBE": -1.64, "PBEsol": -1.49}, "initial-state_part_in_r²SCAN_eV": 1.26, "final-state_part_in_r²SCAN_eV": -2.76}], "in_r²SCAN": {"bader_charge_without_and_with_the_hole_e": [-0.01, -1.06], "species'_gain_of_bader_electrons_with_the_hole": 0.61, "correction_for_the_hole's_images_already_included_eV": -0.02}}, {"line": "C 1s", "atom": "C3", "which_is": "C in hexyne, bonded to 3 H and C", "atoms_like_it_with_itself": 2, "bond_lengths_ang": {"H": [1.09, 1.09, 1.09], "C": [1.52]}, "height_over_the_clean_face's_outermost_heavy_atom_ang": 3.6, "binding_energy_eV": {"r²SCAN": 284.8, "RPBE": 284.83, "PBEsol": 284.77}, "shifts": [{"from": "free hexyne's C bonded to 3 H and C", "eV": {"r²SCAN": -0.86, "RPBE": -1.03, "PBEsol": -0.92}, "initial-state_part_in_r²SCAN_eV": 1.12, "final-state_part_in_r²SCAN_eV": -1.98}], "in_r²SCAN": {"bader_charge_without_and_with_the_hole_e": [0.0, -1.1], "species'_gain_of_bader_electrons_with_the_hole": 0.5, "correction_for_the_hole's_images_already_included_eV": -0.09}}, {"line": "W 4f7/2", "atom": "W4", "which_is": "surface W bonded to 10 W, and to 2 C of the species", "atoms_like_it_with_itself": 2, "bond_lengths_ang": {"W": "2.72 to 3.23", "species C": [2.31, 2.32]}, "height_over_the_clean_face's_outermost_heavy_atom_ang": 0.0, "binding_energy_eV": {"r²SCAN": 31.37, "RPBE": 31.36, "PBEsol": 31.36}, "shifts": [{"from": "the substrate's own line", "eV": {"r²SCAN": -0.03, "RPBE": -0.04, "PBEsol": -0.03}, "initial-state_part_in_r²SCAN_eV": 0.12, "final-state_part_in_r²SCAN_eV": -0.15}], "in_r²SCAN": {"bader_charge_without_and_with_the_hole_e": [0.3, -0.28], "correction_for_the_hole's_images_already_included_eV": 0.0}}, {"line": "W 4f7/2", "atom": "W5", "which_is": "surface W bonded to 10 W, and to C of the species", "atoms_like_it_with_itself": 2, "bond_lengths_ang": {"W": "2.72 to 3.17", "species C": [2.14]}, "height_over_the_clean_face's_outermost_heavy_atom_ang": 0.1, "binding_energy_eV": {"r²SCAN": 31.35, "RPBE": 31.34, "PBEsol": 31.34}, "shifts": [{"from": "the substrate's own line", "eV": {"r²SCAN": -0.04, "RPBE": -0.05, "PBEsol": -0.05}, "initial-state_part_in_r²SCAN_eV": 0.07, "final-state_part_in_r²SCAN_eV": -0.11}], "in_r²SCAN": {"bader_charge_without_and_with_the_hole_e": [0.31, -0.27], "correction_for_the_hole's_images_already_included_eV": 0.0}}], "agreement_of_the_functionals": {"shifts_whose_sign_they_agree_on": 3, "shifts_whose_sign_they_disagree_on": 0, "other_shifts_within_0.1_eV_of_zero_in_one_or_more": 2, "their_mean_span": "0.10 eV, or 16% of the shifts' mean size"}, "clean_face's_top_atoms'_binding_energies_in_r²SCAN_eV": ["W bonded to 10 W, 0.0 Å deep: 31.16", "W bonded to 14 W, 2.2 Å deep: 31.40"], "structure": {"about": "In Å, with z along the outward normal. The atoms with lines are numbered, and the rest of the species and the slab's nearest atoms follow.", "cell_ang": [[10.951, 0.0, 0.0], [-3.65, 10.325, 0.0], [0.0, 0.0, 22.0]], "atoms": ["C1 0.00 0.00 0.00", "C2 -0.76 0.53 1.20", "C3 -1.35 -0.55 2.10", "W4 -0.35 -1.73 -1.50", "W5 -1.26 0.89 -1.49", "C 2.51 -0.28 2.10", "C 1.92 -1.35 1.20", "C 1.16 -0.82 0.00", "H 3.12 0.42 1.52", "H 3.15 -0.73 2.86", "H 1.73 0.30 2.60", "H 1.29 -2.05 1.75", "H 2.76 -1.99 0.83", "H -0.13 1.23 1.75", "H -1.60 1.17 0.83", "H -1.96 -1.25 1.52", "H -1.99 -0.10 2.86", "H -0.57 -1.12 2.60", "W 2.41 -1.71 -1.49", "W 1.51 0.91 -1.50", "W 0.58 -0.41 -3.69", "W -0.32 2.17 -3.70", "W -2.15 -0.42 -3.70", "W -1.26 -3.00 -3.73", "W -3.99 0.88 -1.56", "W -3.08 -1.70 -1.55", "W -2.16 3.47 -1.56", "W 0.58 -4.29 -1.55", "W -2.15 -4.26 -1.56", "W 1.48 -2.99 -3.70", "W -3.07 2.17 -3.72", "W 0.57 3.47 -1.55", "W -6.71 0.88 -1.55", "W -0.33 6.04 -1.56", "W -5.80 -1.70 -1.56"]}, "run_times": ["the ground state of a slab in VASP, in PBEsol and then RPBE and then r²SCAN (80 atoms): 6,289 s on 16 vCPUs (AMD EPYC).", "a core hole of a slab in VASP, in PBEsol and then RPBE and then r²SCAN, 5 runs (80 atoms): 4,539 to 6,883 s each on 16 vCPUs (AMD EPYC, Intel Xeon)."]}